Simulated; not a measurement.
{"formula": "Ag7PbP3S12", "space_group": "P2_1/c", "property": "the gap and the moments in a hybrid functional", "method": {"name": "a hybrid functional, starting from the crystal as relaxed in r²SCAN", "program": "dft", "settings": {"hybrid": "r2SCAN0"}, "run_in": "r²SCAN0", "as_run": ["The DFT code calculated the crystal as relaxed in r²SCAN, with no atom moved, in r²SCAN0, which has 25% exact exchange at every range, with the rest of exchange and correlation from r²SCAN."], "in_general": "Bands and any moments are made self-consistent in the hybrid from the ground state's magnetic order, with atoms held and without spin–orbit coupling. The less a crystal screens, the more exact exchange it needs. In our tests against 125 nonmagnetic solids' measured gaps, HSE06 was mostly nearer where PBE0 gave under 5 eV, which averaged 0.5 too wide. PBE0 was nearer above. Beyond 6.5 eV both fell short. The DFT code gives the levels and the moments, and our own scripts find the band edges among them.", "caveats": ["Spin–orbit coupling, which is left out, may narrow this gap. In our tests on 186 insulators with lead, pooled over methods from PBE and r²SCAN to hybrids and G₀W₀, it took 0.3 eV off the gap in the median, and up to 1.4."]}, "notes": ["The DFT code calculated the crystal as relaxed in r²SCAN, with no atom moved, in r²SCAN0, which has 25% exact exchange at every range, with the rest of exchange and correlation from r²SCAN."], "values": {"band_gap_by_r²SCAN0_in_eV": 3.57}, "structure": {"cell": {"a": 10.866, "b": 9.927, "c": 21.347, "beta": 118.97}, "sites": [["Ag", "4e", 0.0213, 0.1072, 0.4258], ["Ag", "4e", 0.0361, 0.6094, 0.5681], ["Ag", "4e", 0.3239, 0.1137, 0.2434], ["Ag", "4e", 0.3332, 0.7075, 0.0838], ["Ag", "4e", 0.356, 0.6378, 0.916], ["Ag", "4e", 0.3821, 0.5143, 0.5302], ["Ag", "4e", 0.3841, 0.1026, 0.7549], ["Pb", "4e", 0.0722, 0.5371, 0.2865], ["P", "4e", 0.0282, 0.7447, 0.4172], ["P", "4e", 0.3135, 0.7476, 0.7311], ["P", "4e", 0.3342, 0.2489, 0.4052], ["S", "4e", 0.0852, 0.2468, 0.6923], ["S", "4e", 0.1083, 0.2467, 0.0433], ["S", "4e", 0.1207, 0.2358, 0.3521], ["S", "4e", 0.1408, 0.5637, 0.4355], ["S", "4e", 0.1756, 0.6041, 0.9597], ["S", "4e", 0.1995, 0.7117, 0.7831], ["S", "4e", 0.241, 0.5824, 0.1673], ["S", "4e", 0.2848, 0.5898, 0.6609], ["S", "4e", 0.3802, 0.0683, 0.871], ["S", "4e", 0.4095, 0.2449, 0.0131], ["S", "4e", 0.4271, 0.0943, 0.3783], ["S", "4e", 0.48, 0.2404, 0.1949]], "relaxed_in": "r²SCAN", "starting_structure": "a measured one from the Crystallography Open Database"}, "notes_on_the_results": {"notes": ["Band gap (r²SCAN0): 3.57 eV, direct, at the zone-boundary point k = (0.5, 0, 0). The valence bands are as high at Γ, to within 0.01 eV. Spin–orbit coupling, which is left out, may narrow this gap. In our tests on 186 insulators with lead, pooled over methods from PBE and r²SCAN to hybrids and G₀W₀, it took 0.3 eV off the gap in the median, and up to 1.4. r²SCAN's own gap is 2.03 eV, and direct. Here k is in the reciprocal axes of the conventional cell."]}, "run_times": {"this_calculation": ["r²SCAN0 single point with band energies (92 atoms, 4 k-points, bands at 2 k-points): 6.2 min on 32 vCPUs (Intel Xeon)."]}}